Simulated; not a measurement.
{"formula": "Zr3RhSe", "space_group": "Cmcm", "property": "Bader charges", "method": {"name": "r²SCAN, with Bader's analysis of the density", "program": "our DFT code", "known_error": "In our tests on over 100 crystals, our DFT code's and VASP's mean charges of an element differed by 0.01 e in the median, and by about 0.3 e at most, in perchlorates, where our DFT code's match a calculation with all the electrons."}, "notes": ["Sites are numbered by element in the order of the structure's list, and are given only where an element's atoms differ by 0.05 e or more.", "A Bader charge is not an oxidation state: in a salt it's usually smaller, and in an alloy it also counts how the atoms share the space.", "Our own script averages the atoms' charges, and gives any maximum of the density on a bond between two like atoms of a non-metal or metalloid to those atoms.", "Electrons between the atoms, as in an electride, count as an atom's unless the density has a maximum there."], "values": {"mean_charges_e": {"Zr": 1.31, "Rh": -2.35, "Se": -1.57}, "charges_of_unlike_sites_e": {"Zr1": 1.39, "Zr2": 1.27}, "mean_basin_volumes_Å3": {"Zr": 17.2, "Rh": 28.1, "Se": 24.7}}, "structure": {"cell": {"a": 3.521, "b": 12.21, "c": 9.717}, "sites": [["Zr", "4c", 0, 0.0773, 0.25], ["Zr", "8f", 0, 0.3423, 0.0801], ["Rh", "4c", 0, 0.7434, 0.25], ["Se", "4a", 0, 0, 0]], "relaxed_in": "r²SCAN", "starting_structure": "a calculated one from the Open Quantum Materials Database"}, "ground_state": {"method": "r²SCAN", "program": "our DFT code", "energy_above_hull_meV_per_atom": 76, "magnetic_order": "none"}, "run_times": {"this_property": ["Our DFT code, r²SCAN single point with Bader charges (10 atoms, 432 k-points): 31 s on 4 vCPUs (AMD EPYC)."]}}